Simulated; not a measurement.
{"reaction": "[ZnPh2]2 → 2 ZnPh2", "what": "Splitting the dimer of diphenylzinc, in the gas", "ligands": {"Ph": "phenyl"}, "about": "Each species is calculated as one uncharged molecule in vacuum, in its lowest form found, whatever its form in a real solid, liquid or vapour. Molecules are chosen to fill series, and some have never been made.", "series": ["Splitting the dimer of ZnZ2, in the gas"], "method": {"program": "The DFT code, in Gaussian basis sets, with all electrons and scalar relativity (X2C).", "structures": "Shapes, conformers and spins were searched with the learned potential OrbMol-v2. The lowest few of each spin were then relaxed in PBE0-D3(BJ), which also gave the harmonic vibrations. That used x2c-TZVPPall on C and H, and the energies' basis on other atoms.", "energies": "Single points on those structures, each with a search for lower electronic states, in x2c-TZVPPall (quadruple zeta from K on) with added diffuse functions, and with no counterpoise correction. Open shells are unrestricted, and so is a singlet where that lowers it. Each species has the spin that is lowest in ωB97M-V, which is the main method. ωB97M(2) is a double hybrid.", "thermal_terms": "An ideal gas at 1 bar, of rigid rotors with PBE0-D3(BJ)'s unscaled harmonic vibrations. The entropy of modes under about 100 cm⁻¹ is damped by Grimme's formula. Only one conformer counts, so entropies and free energies of floppy molecules are rough. All the methods share these terms, and the spin–orbit shift.", "charges_and_bond_orders": "Intrinsic charges and spin populations come from the DFT code's own form of intrinsic atomic orbitals, and bond orders are Wiberg–Mayer indices in similar orbitals.", "spin_orbit_coupling": "Only degenerate radicals' first-order lowering is counted, from their PBE0 orbitals, or for a free atom from the DFT code's built-in PBE atom."}, "check_against_measurements": "This reaction counts as unchecked, as the check had too few cases like it. On 20 measured enthalpies of splitting dimers (halides of Li, Na, K, Al, Ga, In, Sn and Fe, and Al2Me6), ωB97M-V is off by a mean of 5 kJ/mol (3.1%), and passes the marks that were set beforehand.", "check_of_the_search": "Of 139 random reactions that were searched again, with 2.5 times the effort and other random starts, 0 of 263 species and 2 of 32 saddles came out over 4 kJ/mol lower. The largest fall in a barrier was 41 kJ/mol (13%). The reaction enthalpies moved by a mean of 0.1 kJ/mol (0.04%). That leaves out 1 whose repeat hadn't ended.", "products_less_reactants": {"enthalpy_at_298_K_kJ_per_mol": {"ωB97M-V": 56.5, "PBE0-D3(BJ)": 54.9, "r²SCAN-D4": 54.4, "ωB97M(2)": 60.2}, "agreement": "The 4 values agree on its sign. They span 6 kJ/mol, or 10% of ωB97M-V's.", "its_parts_kJ_per_mol": {"ωB97M-V electronic energy": 60.9, "spin–orbit shift": 0.0, "PBE0-D3(BJ) zero-point energy": -1.9, "heating to 298 K": -2.5}, "PBE0-D3(BJ)_entropy_at_298_K_J_per_mol_K": 183, "ωB97M-V_Gibbs_energy_at_1_bar_kJ_per_mol": {"298 K": 2, "500 K": -39, "700 K": -80}, "D3(BJ)_dispersion's_part_of_PBE0's_value_kJ_per_mol": 54.4}, "ceilings_on_the_rate": {"method": "A rough ceiling, as no path was searched: the equilibrium constant, times the rate at which the two products would rejoin if every collision of hard spheres 5 Å across did so, and at most kT/h. A barrier to rejoining, a change of spin or the need to line up makes the real rate lower, perhaps by powers of ten. It's the forward rate alone, in the high-pressure limit, so a small molecule at a reactor's pressure can be far slower, and a surface far faster. The rates aren't checked against measurements, and an error of 10 kJ/mol changes one 8-fold at 300 °C. The methods share their entropies, whose error can be tenfold too, and isn't in the spread.", "200 °C": {"log10_of_the_rate_per_s": {"ωB97M-V": 13.0, "PBE0-D3(BJ)": 13.0, "r²SCAN-D4": 13.0, "ωB97M(2)": 12.6}, "spread_across_methods_in_powers_of_ten": 0.4, "at the cap that kT/h sets": ["PBE0-D3(BJ)", "r²SCAN-D4"], "in_ωB97M-V": {"set_by": "the products' parting", "ΔH_kJ_per_mol": 54, "log10_of_the_prefactor_of_exp(−ΔH/RT)_per_s": 18.9}}, "300 °C": "In every method it's at the cap that kT/h sets, 10^13.1 per s, so the energies don't limit it.", "400 °C": "In every method it's at the cap that kT/h sets, 10^13.1 per s, so the energies don't limit it."}, "species": [{"species": "[ZnPh2]2", "name": "diphenylzinc dimer", "formula": "C24H20Zn2", "spin": "singlet", "starts_relaxed": {"by the learned potential": 60, "by DFT, until clearly higher": 4}, "in_PBE0-D3(BJ)": {"bonds_to_the_centre": [{"ligand": "Ph", "count": 2, "distances_Å": {"Zn–C": 1.921}, "bond_order": 0.53, "relaxed_force_constant_N_per_m": 237, "ligand's_intrinsic_charge_e": -0.6}, {"ligand": "Ph", "count": 2, "distances_Å": {"Zn–C": 1.938}, "bond_order": 0.49, "relaxed_force_constant_N_per_m": 216, "ligand's_intrinsic_charge_e": -0.61}], "angles_degrees": {"C–Zn–C": [170]}, "distance_between_the_centres_Å": 3.411, "bond_order_between_the_centres": 0.0, "centre's_charge_e": {"intrinsic": 1.21, "Bader": 0.88}, "dipole_moment_D": 0.53, "highest_filled_level_eV": -6.9, "orbital_gap_eV": 5.72, "zero_point_energy_kJ_per_mol": 951.8, "entropy_at_298_K_J_per_mol_K": 697, "strongest_harmonic_infrared_bands_[cm⁻¹,km/mol]": [[202, 53], [348, 62], [719, 214], [3190, 67], [3202, 95]], "atoms_Å": "Zn 0.000 0.000 0.000; C 1.214 -1.023 2.435; C 1.298 -1.810 3.575; C 0.322 -2.761 3.834; C -0.729 -2.922 2.944; C -0.802 -2.130 1.806; C 0.162 -1.158 1.525; H 1.986 -0.279 2.268; H 2.124 -1.679 4.264; H 0.382 -3.375 4.725; H -1.495 -3.664 3.138; H -1.642 -2.275 1.134; C -1.129 1.364 -2.341; C -1.093 2.045 -3.550; C 0.125 2.342 -4.142; C 1.299 1.943 -3.525; C 1.255 1.254 -2.321; C 0.043 0.949 -1.689; H -2.099 1.141 -1.906; H -2.017 2.351 -4.027; H 0.158 2.895 -5.073; H 2.254 2.183 -3.977; H 2.194 0.956 -1.866; Zn -0.357 3.383 -0.257; C -0.432 5.394 -2.355; C 0.102 6.261 -3.298; C 1.477 6.416 -3.398; C 2.308 5.705 -2.546; C 1.762 4.839 -1.607; C 0.382 4.657 -1.491; H -1.512 5.289 -2.308; H -0.555 6.815 -3.959; H 1.898 7.089 -4.135; H 3.383 5.821 -2.614; H 2.441 4.288 -0.964; C -0.415 2.288 2.450; C -0.911 1.540 3.509; C -2.093 0.832 3.368; C -2.779 0.882 2.164; C -2.272 1.625 1.107; C -1.074 2.347 1.216; H 0.514 2.831 2.596; H -0.364 1.496 4.444; H -2.472 0.234 4.187; H -3.706 0.334 2.045; H -2.835 1.647 0.178"}}, {"species": "ZnPh2", "name": "diphenylzinc", "formula": "C12H10Zn", "spin": "singlet", "starts_relaxed": {"by the learned potential": 32, "by DFT, until clearly higher": 1}, "in_PBE0-D3(BJ)": {"bonds_to_the_centre": [{"ligand": "Ph", "count": 2, "distances_Å": {"Zn–C": 1.916}, "bond_order": 0.52, "relaxed_force_constant_N_per_m": 244, "ligand's_intrinsic_charge_e": -0.59}], "angles_degrees": {"C–Zn–C": [180]}, "centre's_charge_e": {"intrinsic": 1.19, "Bader": 0.85}, "dipole_moment_D": 0.0, "highest_filled_level_eV": -7.22, "orbital_gap_eV": 6.44, "zero_point_energy_kJ_per_mol": 474.9, "entropy_at_298_K_J_per_mol_K": 440, "strongest_harmonic_infrared_bands_[cm⁻¹,km/mol]": [[354, 41], [722, 99], [1123, 35], [3194, 63], [3208, 50]], "atoms_Å": "Zn 0.000 0.000 0.000; C -1.922 1.538 -1.537; C -3.185 1.918 -1.969; C -4.310 1.280 -1.468; C -4.164 0.265 -0.535; C -2.898 -0.109 -0.108; C -1.746 0.517 -0.597; H -1.060 2.055 -1.947; H -3.291 2.713 -2.698; H -5.297 1.573 -1.805; H -5.039 -0.238 -0.140; H -2.817 -0.908 0.622; C 2.349 0.088 1.703; C 3.613 -0.286 2.138; C 4.309 -1.282 1.470; C 3.734 -1.901 0.370; C 2.469 -1.521 -0.058; C 1.746 -0.518 0.596; H 1.829 0.871 2.247; H 4.056 0.201 2.999; H 5.296 -1.576 1.806; H 4.271 -2.681 -0.156; H 2.046 -2.024 -0.922"}}], "notes_on_the_results": {"remarks": ["The lowest dimer found is a loose pair, with no bonded bridge."]}, "run_times": ["search over shapes, conformers and spins, with the learned potential OrbMol-v2, 2 runs (23 to 46 atoms): 75 to 866 s each on 4 vCPUs (AMD EPYC).", "PBE0-D3(BJ) relaxations and vibrations, in the DFT code (46 atoms): 1,479 s on 32 vCPUs (AMD EPYC).", "single points in four functionals, with PBE0's charges and bond orders, in the DFT code (46 atoms): 381 s on 32 vCPUs (AMD EPYC).", "PBE0-D3(BJ) relaxations and vibrations, in the DFT code (23 atoms): 188 s on 16 vCPUs (Intel Xeon).", "single points in four functionals, with PBE0's charges and bond orders, in the DFT code (23 atoms): 118 s on 16 vCPUs (AMD EPYC)."]}